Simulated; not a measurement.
{"formula": "Y2Ag3GeTe6", "space_group": "C2/m", "property": "orbital make-up of the electronic states", "method": {"name": "r²SCAN+rVV10, with Löwdin's projections of the states", "program": "our DFT code", "known_error": "In our tests on 61 crystals, our DFT code and VASP agreed within 0.05 eV on a centre and 1 point on a share nine times in ten, but another choice of orbitals often changes a share by 10 to 60% of itself, and typically moves a centre by 0.1 eV, or by 0.3 for an early metal's d and 0.7 for a metal's p."}, "notes": ["Our DFT code projects the states on free atoms' orbitals, made orthogonal by Löwdin's method, and our own script averages over energy, so counts and shares are approximate.", "A shell's centre is the mean energy of the middle 80% of its filled states, over all its element's atoms, and its marks are the means around their 10% and 90% points. Its count includes its share of the bonds, so a formally empty shell has one too.", "Energies are from the Fermi level, and states are counted down to −12 eV, or −17 for Y 4d, Ge 4s, Ge 4p, Te 5s and Te 5p. A shell may have gaps between its marks, so its centre is a mean and needn't be a level. Weight in a distant band can pull a mark far out, and the centre too.", "Densities of states are of both spins, and are converged to about 5%, except beside narrow peaks and in dips. Those at the Fermi level are averaged over about 0.1 eV, so beside a steep edge they take in its tail.", "The rest of the states lies in shells that aren't named, such as most elements' outer s, or in no orbital, as between the atoms. Most metals' empty p shells aren't projected on, so their neighbours' counts and shares take in part of that weight.", "The d shell of Y is wide enough to take in part of the neighbours' states, so its weight in the filled states and at the Fermi level can be too high.", "These states are calculated without spin–orbit coupling, which would split Te 5p."], "values": {"filled_shells": {"Ag 4d": {"electrons_per_atom": 9.9, "centre_eV": -4.0, "lower_mark_eV": -4.6, "upper_mark_eV": -2.6}, "Y 4d": {"electrons_per_atom": 1.9, "centre_eV": null, "lower_mark_eV": null, "upper_mark_eV": -0.8}, "Ge 4s": {"electrons_per_atom": 1.8, "centre_eV": -7.37, "lower_mark_eV": -11.3, "upper_mark_eV": -1.5}, "Ge 4p": {"electrons_per_atom": 2.1, "centre_eV": null, "lower_mark_eV": null, "upper_mark_eV": -1.1}, "Te 5s": {"electrons_per_atom": 1.8, "centre_eV": -10.96, "lower_mark_eV": -11.6, "upper_mark_eV": -7.7}, "Te 5p": {"electrons_per_atom": 4.6, "centre_eV": -2.41, "lower_mark_eV": -4.6, "upper_mark_eV": -0.5}}, "states_at_the_fermi_level_per_eV_per_atom": 0.34, "mean_states_per_eV_per_atom_in_ranges_from_the_fermi_level": {"−1.5 to 0 eV": 0.71, "−0.3 to 0 eV": 0.47, "0 to 0.3 eV": 0.21, "0 to 1.5 eV": 0.071}, "shares_at_the_fermi_level_percent": {"Te 5p": 72, "Ag 4d": 10, "Y 4d": 5, "Ge 4s": 5, "Ge 4p": 3, "Te 5s": 2, "the rest": 4}, "states_at_the_fermi_level_per_eV_per_atom_of_its_element": {"Ag 4d": 0.13, "Y 4d": 0.1, "Ge 4s": 0.2, "Ge 4p": 0.14, "Te 5s": 0.011, "Te 5p": 0.49}}, "structure": {"cell": {"a": 19.277, "b": 4.236, "c": 8.311, "beta": 101.34}, "sites": [["Ag", "2a", 0, 0, 0], ["Ag", "4i", 0.3051, 0, 0.6747], ["Y", "4i", 0.3286, 0, 0.1825], ["Ge", "2c", 0, 0, 0.5], ["Te", "4i", 0.1557, 0, 0.5495], ["Te", "4i", 0.165, 0, 0.081], ["Te", "4i", 0.4938, 0, 0.2442]], "relaxed_in": "r²SCAN+rVV10", "starting_structure": "a calculated one from the Alexandria database"}, "ground_state": {"method": "r²SCAN+rVV10", "program": "our DFT code", "energy_above_hull_meV_per_atom": 84, "magnetic_order": "none"}, "notes_on_the_results": {"notes": ["Part of Y 4d lies far down, among the s bands, which pull its lower mark down to −9.3 eV, and can pull its centre too, which comes out at −2.89 eV, so neither is given as a value.", "Part of Ge 4p lies far down, among the s bands, which pull its lower mark down to −10.5 eV, and can pull its centre too, which comes out at −3.76 eV, so neither is given as a value.", "Within 1.5 eV of the Fermi level the density of states, per eV and atom and averaged over about 0.1 eV, is highest (0.91) at −1.35 eV. Unaveraged, it is under 0.002, as in a gap or a very light band, from about +0.78 to +1.23 eV.", "The remaining notes are on the crystal's structure and ground state.", "The ground state's Fermi level lies about 0.8 eV below a gap of about 0.5 eV, with 1 hole between them for every 12 atoms."]}, "run_times": {"this_property": ["Our DFT code, r²SCAN+rVV10 single point with density of states (12 atoms, 405 k-points, 2,048-point k-mesh for the density of states): 4.3 min on 16 vCPUs (Intel Xeon)."]}}